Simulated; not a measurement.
{"material": "amorphous Si₉₃Al₇ oxynitride with 72% N", "nominal_atomic_percent": {"Al": 2.86, "N": 42.55, "O": 16.55, "Si": 38.04}, "how_its_cells_were_made": "The learned potential PET-MAD-S 1.6 cooled 6 melts of about 99 atoms (starting temperature 3700 to 4300 K) at 80 to 95 K/ps, with its pressure corrected to DFT's, to 45% of their starting temperature, and then to 300 K in a few ps. VASP, in r²SCAN+rVV10 without spin, then relaxed each glass's atoms and volume at 0 K. Springs kept the hot anions from pairing. So fast a quench leaves more disorder than a real glass has, and the composition may really crystallise or unmix.", "cell": "Number 5 of 6. One cell's values scatter about the glass's.", "atoms_in_the_cell": {"Al": 3, "N": 41, "O": 17, "Si": 37}, "structure": {"method": "A learned potential's quench, last relaxed in r²SCAN+rVV10 by our DFT code.", "cubic_cell_side_angstrom": 10.372, "positions_angstrom": {"Al": [[1.38, 2.15, 8.41], [8.49, 2.06, 2.24], [4.56, 5.91, 9.48]], "N": [[8.15, 3.32, 3.39], [3.3, 3.42, 5.88], [9.7, 10.07, 6.82], [1.37, 6.84, 5.61], [4.06, 7.64, 9.89], [8.55, 10.09, 8.98], [2.09, 3.27, 1.41], [0.01, 5.18, 7.85], [1.42, 1.5, 6.68], [1.13, 5.17, 3.29], [4.01, 5.38, 7.73], [4.76, 2.09, 0.66], [4.16, 5.8, 4.77], [6.26, 6.5, 6.6], [2.78, 6.9, 2.01], [1.16, 0.8, 1.85], [1.47, 8.66, 0.31], [3.48, 8.34, 4.15], [7.66, 8.29, 2.67], [5.4, 10.12, 2.72], [10.3, 7.22, 2.75], [5.18, 10.04, 5.58], [8.24, 7.59, 7.54], [9.6, 2.39, 0.84], [7.37, 1.91, 9.65], [5.9, 10.02, 10.33], [8.77, 4.54, 9.76], [7.85, 0.46, 1.54], [1.48, 2.51, 4.0], [6.42, 6.26, 9.45], [0.73, 6.09, 0.22], [0.3, 7.85, 8.26], [3.49, 9.85, 0.79], [7.32, 1.17, 6.65], [9.39, 6.5, 5.57], [9.56, 2.37, 8.14], [5.53, 3.05, 8.04], [5.93, 3.55, 5.22], [7.24, 5.97, 4.27], [3.84, 3.83, 3.02], [7.85, 6.11, 1.53]], "O": [[0.83, 3.46, 9.65], [2.94, 2.89, 8.49], [7.52, 0.39, 4.09], [1.41, 1.09, 9.87], [5.3, 6.91, 2.52], [0.3, 3.7, 5.86], [7.4, 8.68, 5.42], [5.79, 8.61, 8.09], [4.05, 4.68, 0.23], [6.46, 4.01, 0.36], [8.03, 3.84, 6.53], [3.85, 7.8, 6.63], [3.15, 0.56, 3.79], [2.02, 9.37, 6.28], [9.28, 8.05, 0.3], [0.61, 0.04, 4.44], [3.93, 9.99, 8.25]], "Si": [[0.14, 6.63, 6.93], [9.26, 8.85, 7.97], [1.83, 10.27, 0.61], [0.35, 7.66, 9.95], [3.91, 3.68, 7.54], [0.07, 4.9, 9.55], [4.35, 4.04, 4.64], [7.14, 9.9, 2.74], [7.71, 7.05, 5.74], [9.61, 3.81, 7.07], [3.81, 3.47, 1.27], [6.76, 7.13, 8.1], [1.17, 6.27, 1.95], [6.95, 10.25, 5.51], [4.32, 9.85, 4.03], [5.9, 2.77, 9.79], [8.89, 7.49, 1.79], [7.4, 5.31, 0.1], [8.82, 2.82, 9.77], [6.62, 2.82, 6.68], [4.75, 9.14, 9.46], [4.65, 9.27, 6.99], [0.89, 2.27, 0.75], [1.68, 2.8, 5.65], [6.88, 6.74, 2.81], [8.72, 0.88, 7.65], [3.05, 8.08, 0.76], [4.91, 0.4, 1.17], [0.8, 0.07, 6.07], [3.91, 6.84, 3.37], [2.05, 3.75, 3.03], [1.59, 0.91, 3.47], [7.32, 4.25, 4.37], [7.51, 0.28, 10.24], [0.23, 6.37, 4.3], [4.62, 6.22, 6.39], [2.52, 8.04, 5.54]]}}, "density": {"method": "The volume that VASP's r²SCAN+rVV10 gave after the learned potential's quench.", "known_error": "It was 4% from the measured density (root mean square) in 45 oxide glasses and dense films.", "g_per_cm3": 2.93}, "thermal_conductivity": {"method": "Calculated by the harmonic theory of Allen and Feldman, in r²SCAN+rVV10 without spin, by our plane-wave PAW DFT code. That relaxed the cell's atoms again at its volume, to 0.003 eV/Å, and found its force constants by perturbation theory, at 500 eV and Γ. They were interpolated to 4×4×4 wavevectors, with the long-ranged forces of the Born charges. A mode's diffusivity sums its couplings to the others by the heat flux, and we gave that sum's delta function a Gaussian's standard deviation of 1.8 meV, which is four spacings of the lower half of the modes. The modes have Bose–Einstein statistics, and the structure is frozen at every temperature. Anharmonicity, the long free paths of sound waves, any electrons' heat and a film's interfaces are left out.", "known_error": "It usually reads low, and it failed its check on films. For about 55 bulk oxide glasses at room temperature, it gave a median 0.8 of the measured value, and 0.65 to 1.1 for eight in ten. About a quarter of those were measured as diffusivities, which we multiplied by our own heat capacities. For 19 oxide and nitride films the median was 0.8 too, but that range was 0.5 to 1.6, and it predicted the changes between one laboratory's films no better than assuming none. In–Zn and In–Ga–Zn oxides read 0.45 to 0.75, and no oxide of Hf or Zr could be checked. Other temperatures are nearly unchecked, and the cold values can be much lower still, as Si₃N₄'s was at 100 K.", "cautions": ["Some of these results are doubtful; see the notes after them."], "at_300_k_w_per_m_k": 1.37, "along_x_y_and_z_at_300_k_w_per_m_k": [1.29, 1.28, 1.55], "by_temperature_w_per_m_k": {"100 K": 0.496, "150 K": 0.808, "200 K": 1.05, "250 K": 1.23, "300 K": 1.37, "400 K": 1.56, "500 K": 1.67, "600 K": 1.75}, "notes_on_the_results": {"cautions": ["In this cell, halving or doubling the Gaussian changes the value at 100 K by 11%."]}}, "dielectric_response": {"method": "Perturbation theory in r²SCAN+rVV10 by our DFT code, on a shifted 2×2×2 mesh, with the ions' part from the harmonic modes at Γ. One soft mode can dominate that part in a cell.", "known_error": "These weren't themselves checked against measurements. In 356 oxide cells both constants were a median 2% above those of a method in VASP, whose static constant erred by about 25% against measured oxides. That one was 1.6 to 1.8 times too high for five of nine films with much La or Zr, and only 0.4 to 0.6 of the four highest measured constants, those of Nb₂O₅, SrTa₂O₆, LaLuO₃ and a bismuth borate.", "electronic_dielectric_constant": 3.59, "static_dielectric_constant": 8.3, "mean_born_charges_e": {"Al": 2.93, "N": -2.34, "O": -1.99, "Si": 3.27}}, "run_times": ["r²SCAN+rVV10 relaxation, perturbation theory with a field and Allen–Feldman sums in our DFT code (98 atoms): 352 s on 16 vCPUs (AMD EPYC)."]}